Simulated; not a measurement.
{"film": "amorphous In–Ga–Zn oxide (In:Ga:Zn = 3:1:2)", "defect": "one H in an oxygen vacancy", "series": "Single H atoms in oxygen vacancies in amorphous In–Ga–Zn oxide (In:Ga:Zn = 3:1:2), from site to site", "method": "Plane-wave PAW DFT in our DFT code, at the one k-point (¼, ¼, ¼) and at the film's own fixed lattice. r²SCAN found the structures, with the middle of a smooth cutoff at 330 eV in the searches and then at 540 eV. HSE06, DD-PBE0 and HISS are single points at those structures, at 510 eV. DD-PBE0 has 1/ε∞ = 0.26 of exact exchange, by the film's calculated ε∞, and HISS is a double range-separated hybrid. An even number of electrons was relaxed without spin, and then tested for a lower magnetic state in r²SCAN, but in the hybrids only at saddles with a narrow gap. \"HSE06, relaxed\" is no single point, but has each structure converged again in HSE06. At each charge DFT relaxed starting structures about the site, and for a full shell that stayed there a learned potential proposed more. The lowest form at the site was taken, which needn't be the lowest in the cell. Where hops were searched, it then settled, step by step, into any lower minimum that it reaches with its electrons kept, either over less than 0.2 eV or, if that minimum is no hop away, by a way no higher than its lowest hop. Values are for the settled form unless they say otherwise. Only forms with the H on metal were searched, and a hydroxyl beside trapped electrons may lie lower. Further electrons count as the defect's if a metal within 4.2 Å of the H has a good share of them, so their trap may be a new bond beside it. Some starts at −1 moved metals or an O by 1 to 3 Å to make room for one, and how fast such a form arises is unknown. The learned potential followed up only the first round of those starts, and only where that gave a new or lower form. A formation energy has the Fermi level at the conduction edge, counts O from ½O₂ and H from ½H₂ at rest, and has Kumagai and Oba's correction for a charge's images. A level (q/q′) is the Fermi level at which those charges tie. Levels are counted from the same method's conduction edge in the perfect cell, with its atoms at rest, so a negative one is in the gap and a positive one in the band. That edge is at Γ, from a 2×2×2 mesh. Electrons that spread over more than a quarter of the atoms are the band's, and give no value. Atoms' shares and charges, lengths and harmonic wavenumbers are r²SCAN's. A free energy adds the ideal gas and three modes for each atom that comes or goes, and no other change in the film's vibrations or edges. To see whether the glass itself had relaxed, each full shell's form was undone, with any missing O put back in the best of up to 25 holes. A form one hop away wasn't, and may include such a gain. It's the end of one of the lowest few hops, and others may end lower. In, Ga and Zn count as bonded to O within 2.65, 2.35 and 2.5 Å, and to H within 2.45, 2.2 and 2.25. A bond to O is broken or made if it passes that by 0.15 Å on both sides. Coordinates are in Å from the O, the vacant site, the H or the middle of two H.", "film's_making": "The film is modelled by 7 cubic, periodic and stoichiometric cells of 168 atoms, with no surface and no hydrogen of their own. A learned potential cooled each from a melt, at 10 K/ps from 1,900 to 700 K, at no pressure. 1 more of this film's cells was dropped for beginning to crystallise. r²SCAN relaxed the cells to zero pressure, though a cube keeps a shear stress of about 1 GPa, and aged them: it put a vacancy (neutral, and +2) or a proton at each O, or a hydride beside each metal atom, relaxed, undid that and relaxed again, and kept any form that was over 0.04 eV lower with no O–O or metal–metal bond. A wider search can still find lower ones. A sputtered or ALD film isn't made so, and its structure may differ.", "known_errors": "At 34 sites r²SCAN's search was repeated with twice the effort and another seed. Of their 60 forms, 49 kept their energy within 0.05 eV. Seven came out lower, by up to 0.4 eV (about 30% of r²SCAN's gap), and four higher, by up to 0.75. Forms in five compositions were relaxed again in cells eight times as large, in r²SCAN at the lower cutoff and with no new search. Some bare vacancies then gave their electrons to the band, and fell by 0.4 to 1.5 eV (30% of r²SCAN's gap or more), so the small cell can hold forms that a film wouldn't. They were all three neutral ones whose filled level lay within 0.3 eV of the conduction edge, three of 13 from there to 0.7, and seven of nine at +1 within 0.6, but none of 13 deeper forms. With electrons kept at the defect, 39 levels moved by 0.05 eV (root mean square; 4% of that gap), and 81 formation energies by 0.06, but 20 others, in which more than five atoms move over 0.5 Å, by 0.18 (15%). At the same structures, 16 r²SCAN levels differed in VASP by 0.04 eV, and 40 formation energies by 0.07 (root mean squares; 3 and 5% of the gap). From each method's conduction edge, 29 levels lay on average 0.57 eV higher in r²SCAN than in the RPA with G₀W₀'s edge, and 0.40 higher in HSE06 (19 and 14% of G₀W₀'s gap). DD-PBE0's and HISS's differed from the RPA's by 2 and 5% of it (root mean squares), though their gaps are 17% wider. Those tests were made before starts that rearrange the film were added at −1. With about twice the starts, that form's energy then stayed within 0.05 eV at 11 of 16 sites, fell at two, by up to 0.7 eV (about half of r²SCAN's gap), and rose at three, by up to 0.5. In cells eight times as large, 20 forms with two electrons trapped beside one H were relaxed again too. Five of the nine whose filled level lay over r²SCAN's conduction edge or within 0.3 eV of it gave them to the band, but none of 11 deeper ones. With their electrons kept, their levels moved by 0.05 eV (root mean square; 3% of r²SCAN's gap). ", "lab_check": "We found no measured thermodynamic level or formation energy of this defect in an amorphous film, so those and their trends with composition are unchecked. In crystalline ZnO, r²SCAN makes H on an O site a shallow donor, as is observed. Five of hydrogen's harmonic wavenumbers in crystalline ZnO and In₂O₃ were 5.3% from measured ones in r²SCAN (root mean square, with the stretches' anharmonicity taken out), which just misses our bar of 5%. This defect's two were 8% low and 5% high. HSE06's gap of amorphous InGaZnO₄ is 21% under measured ones, and DD-PBE0's and HISS's are 8 to 9% over.", "cell": {"atoms": "In36 Ga12 Zn24 O96", "side_Å": 12.87, "film's_density_g/cm³": 6.19}, "site": "cell 2, site 143 (In3Zn), an O that was chosen at random, apart from its cell's others", "that_O_in_the_perfect_film": {"its_metals_(and_how_many_O_each_has)": "Zn at 1.94 Å (4 O), In at 2.12 Å (5 O), In at 2.24 Å (6 O), In at 2.27 Å (6 O)", "Bader_charge_e": -1.29, "electron's_potential_energy_over_the_mean_at_O_eV": 0.15, "atoms_within_3.5_Å_xyz": "O 0.00 0.00 0.00; Zn 0.66 -0.60 -1.72; In -0.68 1.96 -0.40; In -1.06 -1.94 0.34; In 0.71 0.29 2.13; O -1.20 -0.74 2.21; O 0.12 2.29 1.58; O -0.90 -1.86 -1.90; O 2.59 0.99 1.17; O 2.63 -0.90 -1.38; O 0.88 -2.97 0.64; O 0.61 0.79 -3.02; O -3.03 -1.03 0.10; O -2.03 1.43 -2.11; O -2.66 2.18 0.35; In -2.97 0.45 1.72"}, "cell's_gap_eV": {"r²SCAN": 1.08, "HSE06": 2.16, "DD-PBE0": 2.94, "HISS": 3.06, "HSE06, relaxed": 2.2}, "calculated_static_permittivity_in_the_correction": 13.9, "charges": [{"charge": "+1", "starting_structures": "27", "hydrogen_is": "H on metal", "hydrogen": [{"nearest_O_Å": 2.639, "its_metals": "Zn at 1.68 Å (3 O), In at 1.84 Å (4 O)", "Bader_charge_e": -0.44}], "from_the_chosen_site_Å": 0.4, "film's_change": {"furthest_move": "O by 0.99 Å", "move_over_0.5_Å": "3 O and 1 In", "bonds_broken": "2 In–O and 2 Ga–O", "bonds_made": "3 In–O and 1 Zn–O"}, "atoms_within_3.5_Å_xyz": "H 0.00 0.00 0.00; Zn 0.71 -0.87 -1.25; In -0.69 1.69 -0.22; O 0.20 2.00 1.71; In 0.78 0.10 2.53; O -1.10 -0.84 2.29; O -0.89 -2.06 -1.50; O 0.56 0.37 -2.76; In -1.23 -2.56 0.83; O -2.08 1.10 -1.89; O 0.89 -2.75 0.86; O 2.58 0.66 1.41; O 2.62 -1.13 -1.13; O -2.66 1.91 0.55; O -3.02 -1.41 0.36", "H's_wavenumbers_cm⁻¹": [1610, 1045, 544], "formation_energy_eV": {"r²SCAN": 2.33, "HSE06": 2.33, "DD-PBE0": 2.67, "HISS": 2.87, "HSE06, relaxed": 2.43}, "of_which_the_images'_correction_in_r²SCAN_eV": 0.09, "to_add_for_a_free_energy_eV": {"note": "Those two gases can't be in equilibrium together. In H₂, water sets a far lower potential for O, which wasn't calculated."}}, {"charge": "0", "starting_structures": "9, of which 7 gave electrons to the conduction band", "hydrogen_is": "H on metal", "hydrogen": [{"nearest_O_Å": 2.487, "its_metals": "Zn at 1.62 Å (2 O), In at 2.15 Å (5 O), In at 2.37 Å (4 O)", "Bader_charge_e": -0.44}], "trapped_electrons": {"of_the_highest_filled_level": "In with 4 O has 17% (and gains 0.34 e), Zn with 2 O has 15% (and gains 0.34 e)", "closest_of_those_metals": "In–Zn at 2.85 Å, against 3.18 in the perfect film"}, "from_the_chosen_site_Å": 0.24, "film's_change": {"furthest_move": "O by 2.31 Å", "move_over_0.5_Å": "4 O and 3 Zn", "bonds_broken": "3 In–O, 1 Ga–O and 3 Zn–O", "bonds_made": "2 In–O, 1 Ga–O and 3 Zn–O"}, "trapped_electrons'_Kohn–Sham_level_eV": {"r²SCAN": 0.22, "HSE06": -0.21, "DD-PBE0": -0.92, "HISS": -0.7, "HSE06, relaxed": -0.43}, "formation_energy_eV": {"r²SCAN": 5.87, "HSE06": 5.79, "DD-PBE0": 5.82, "HISS": 6.27, "HSE06, relaxed": 5.83}}, {"charge": "−1", "starting_structures": "119, of which 88 gave electrons to the conduction band and 5 trapped their charge elsewhere in the film", "hydrogen_is": "H on metal", "hydrogen": [{"nearest_O_Å": 2.695, "its_metals": "Zn at 1.72 Å (3 O), In at 1.86 Å (4 O)", "Bader_charge_e": -0.47}], "trapped_electrons": {"of_the_highest_filled_level": "In with 4 O has 17% (and gains 0.52 e), In with 4 O has 16% (and gains 0.53 e)", "closest_of_those_metals": "In–In at 2.83 Å, against 3.70 in the perfect film"}, "from_the_chosen_site_Å": 0.35, "film's_change": {"furthest_move": "O by 1.36 Å", "move_over_0.5_Å": "4 O, 2 In and 1 Zn", "bonds_broken": "4 In–O and 1 Zn–O", "bonds_made": "3 In–O and 2 Zn–O"}, "atoms_within_3.5_Å_xyz": "H 0.00 0.00 0.00; Zn 0.71 -0.88 -1.30; In -0.63 1.73 -0.24; O 0.48 2.18 1.51; O -0.84 -2.11 -1.52; In -1.06 -2.49 0.68; In 0.97 0.41 2.64; O 0.55 0.46 -2.76; O 1.06 -2.68 0.84; O -2.03 1.21 -1.86; O 2.64 -1.04 -1.20; O 2.69 0.66 1.38; O -2.92 -1.20 0.41; O -1.07 0.17 3.05; O -2.58 1.99 0.62; In -2.75 -1.06 -1.87", "H's_wavenumbers_cm⁻¹": [1500, 983, 593], "trapped_electrons'_Kohn–Sham_level_eV": {"r²SCAN": 0.15, "HSE06": -0.33, "DD-PBE0": -1.04, "HISS": -0.77, "HSE06, relaxed": -0.52}, "formation_energy_eV": {"r²SCAN": 4.59, "HSE06": 4.22, "DD-PBE0": 3.92, "HISS": 4.29, "HSE06, relaxed": 4.18}, "of_which_the_images'_correction_in_r²SCAN_eV": 0.07, "to_add_for_a_free_energy_eV": {"note": "Those two gases can't be in equilibrium together. In H₂, water sets a far lower potential for O, which wasn't calculated."}}], "level_(+1/−1)_from_the_conduction_edge_eV": {"r²SCAN": 1.13, "HSE06": 0.95, "DD-PBE0": 0.62, "HISS": 0.71, "HSE06, relaxed": 0.88}, "stable_charge_at_the_conduction_edge,_before_any_hop": {"r²SCAN": "+1", "HSE06": "+1", "DD-PBE0": "+1", "HISS": "+1", "HSE06, relaxed": "+1"}, "those_methods_agree_on_it": true, "formation_energy_of_this_site's_vacancy_with_no_H,_before_any_settling_elsewhere,_by_charge_eV": {"+2": {"r²SCAN": 2.06, "HSE06": 1.99, "DD-PBE0": 2.67, "HISS": 2.73, "HSE06, relaxed": 2.14}, "0": {"r²SCAN": 2.8, "HSE06": 2.61, "DD-PBE0": 2.63, "HISS": 3.01, "HSE06, relaxed": 2.65}}, "energy_of_filling_it_from_H₂,_for_each_H,_with_electrons_at_the_conduction_edge_eV": {"from charge 0 to +1": {"r²SCAN": -0.47, "HSE06": -0.28, "DD-PBE0": 0.04, "HISS": -0.14, "HSE06, relaxed": -0.22}, "from charge +2 to +1": {"r²SCAN": 0.27, "HSE06": 0.34, "DD-PBE0": 0.0, "HISS": 0.14, "HSE06, relaxed": 0.29}}, "notes": ["At charge +1, the film doesn't go back once the defect is undone, but in r²SCAN stays 0.09 eV over where it began.", "At charge 0, in r²SCAN, HSE06 and relaxed HSE06, the highest filled level lies over the conduction edge or within 0.6 eV of it, so in a larger cell the band may take its electrons.", "At charge 0, the form given is a separate and much higher structure, and not the lowest charge's form with one electron fewer, so no level is taken from it.", "At charge −1, in r²SCAN, the highest filled level lies over the conduction edge or within 0.3 eV of it, so in a larger cell the band may take its electrons."], "note_on_the_runs": "A run of rough relaxations has up to four, with the time of all and the steps of the longest.", "run_times": ["rough r²SCAN relaxations of a search, in our DFT code, 21 runs (168 atoms): 39 to 588 s each on 8 vCPUs (AMD EPYC).", "relaxations with a learned potential, and not DFT, 2 runs (168 atoms): 7 to 8 s each on one shared H100.", "rough r²SCAN relaxations of a search, in our DFT code, 53 runs (168 atoms): 140 to 2,002 s each on 4 vCPUs (AMD EPYC, AMD EPYC 9755, Intel Xeon).", "r²SCAN relaxation and single point, in our DFT code, 6 runs (168 atoms): 171 to 790 s each on 8 vCPUs (AMD EPYC, AMD EPYC 9755, Intel Xeon).", "single points in HSE06, DD-PBE0, HISS, with the search for lower states, in our DFT code, 3 runs (168 atoms): 41 to 143 s each on one H100.", "HSE06 relaxation and single point, in our DFT code, 3 runs (168 atoms): 23 to 62 s each on one H100.", "single points in HSE06, DD-PBE0, HISS, with the search for lower states, in our DFT code, 2 runs (168 atoms): 58 to 91 s each on one H200.", "HSE06 relaxation and single point, in our DFT code, 2 runs (168 atoms): 26 to 33 s each on one H200.", "r²SCAN force constants by finite differences, in our DFT code, 3 runs (168 atoms): 208 to 336 s each on 8 vCPUs (AMD EPYC, AMD EPYC 9755).", "the molecule O₂ in each method, in our DFT code (2 atoms): 46 s on one H200.", "the molecule H₂ in each method, in our DFT code (2 atoms): 46 s on one H200.", "single points in r²SCAN, HSE06, DD-PBE0, HISS, with the search for lower states, in our DFT code (168 atoms): 122 s on one H200.", "single points in HSE06, with the search for lower states, in our DFT code (168 atoms): 47 s on one H200."]}